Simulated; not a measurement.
{"material": "amorphous GaLaO₃ on GaN", "family": "amorphous insulators on GaN and silicon carbide", "design": {"channel": "GaN", "host": "Ga", "guest": "La", "share": 0.5, "nitrogen": 0}, "what": "one cell of amorphous GaLaO₃", "formula": "Ga21La21O63", "method": "Quenched from the melt with the learned potential PET-MAD, which also gave the vibrations, and relaxed with its cell in r²SCAN (our DFT code). The gap with vibrations is from one snapshot, so its difference from the gap at rest is noisy. A gap is at Γ. It passes over one filled level for every 20 anions, and up to as many empty ones that are spread over fewer than ten atoms. The optical permittivity is from r²SCAN in VASP.", "check_against_measurements": {"summary": "Barriers for holes were compared with 18 photoemission values from three groups, mostly of simple oxides on GaN. A change of insulator within one group's values was 0.63 eV off, against 1.03 eV for predicting no change, but among the metal oxides alone it was hardly better than predicting no change. Barriers for electrons failed the same check (1.6 eV off, no better than no change), and oxynitrides, the interface's own dipole and the other properties are unchecked.", "properties": {"barrier for holes": {"bar": "missed, with an error in a change of 0.63 eV, where 0.5 was allowed and predicting no change gives 1.03", "least_change_taken_as_resolved": "0.65 eV"}}, "failed": {"barrier for electrons": "an error in a change of 1.63 eV, against a bar of 0.50 and 1.60 for predicting no change"}}, "known_limit": "Against 12 measured cases on GaN and SiC, ten of this method's conduction edges were within about 0.8 eV, as often high as low. MgO's was about 3 eV too low, and that of an oxide of Al and Ti 1.5 eV too high. So a change in the barrier for electrons between insulators was no better than predicting none.", "caveats": ["By our own rule, a cell is partly crystallised if its cations' strongest Bragg peak is over half a perfect crystal's. Glassy ones have 0.15 to 0.4 of it, and some lie between.", "The hybrid's gaps of these glasses can miss those of real films by about 2 eV either way. Silica's is 9.9 eV against a measured 8.9 (Afanas'ev and Stesmans, 2000), and MgO's barriers on GaN are 2.3 eV for holes and 0.1 for electrons, against a measured 1.2 and 2.8 (Supardan and colleagues, 2019)."], "quench_ps": 13.8, "partly_crystallised": false, "density_g_cm3": 5.533, "optical_permittivity_zz": 3.665, "gap_ev": {"r2scan": 3.699, "hse06": 4.729, "dielectric_dependent_pbe0": 5.674, "dielectric_dependent_pbe0_with_vibrations": 5.434}, "cations": {"Ga": {"anions_around": 4.286, "median_bond_angstrom": 1.859}, "La": {"anions_around": 6.667, "median_bond_angstrom": 2.472}}, "largest_force_left_ev_angstrom": 0.114, "structure_from_learned_potential": {"lattice_angstrom": [[11.872, 0.0, 0.0], [0.0, 11.872, 0.0], [0.0, 0.0, 11.872]], "sites_fractional": [["O", 0.0566, 0.395, 0.0781], ["Ga", 0.4958, 0.4079, 0.9875], ["La", 0.1723, 0.0815, 0.3064], ["La", 0.5323, 0.8406, 0.221], ["Ga", 0.3991, 0.563, 0.1947], ["Ga", 0.0117, 0.7422, 0.0232], ["O", 0.0844, 0.8668, 0.9716], ["O", 0.2215, 0.4984, 0.7577], ["O", 0.5068, 0.2923, 0.366], ["O", 0.0566, 0.7104, 0.7066], ["O", 0.8442, 0.7776, 0.86], ["O", 0.7111, 0.3341, 0.0293], ["La", 0.2733, 0.1602, 0.9806], ["La", 0.4168, 0.6317, 0.7798], ["O", 0.9833, 0.6056, 0.9561], ["La", 0.5139, 0.231, 0.7753], ["Ga", 0.9351, 0.1708, 0.4842], ["La", 0.5338, 0.1179, 0.4455], ["Ga", 0.8386, 0.6299, 0.8989], ["Ga", 0.7474, 0.8991, 0.8889], ["O", 0.6044, 0.9952, 0.3144], ["O", 0.5143, 0.4778, 0.1275], ["O", 0.3338, 0.136, 0.4365], ["O", 0.4251, 0.5218, 0.3439], ["O", 0.7703, 0.6201, 0.0428], ["Ga", 0.8399, 0.2138, 0.2585], ["La", 0.1753, 0.8411, 0.7832], ["O", 0.3851, 0.7141, 0.173], ["O", 0.5965, 0.6268, 0.6286], ["La", 0.8886, 0.497, 0.4522], ["O", 0.798, 0.3639, 0.2712], ["O", 0.7157, 0.7819, 0.2458], ["La", 0.3146, 0.7594, 0.4533], ["O", 0.8506, 0.1636, 0.6123], ["O", 0.2574, 0.499, 0.1716], ["La", 0.3294, 0.3561, 0.3971], ["O", 0.6733, 0.8629, 0.0208], ["Ga", 0.44, 0.9404, 0.9138], ["La", 0.2014, 0.5376, 0.971], ["O", 0.2943, 0.9894, 0.8819], ["O", 0.986, 0.3143, 0.4654], ["O", 0.5791, 0.4078, 0.8505], ["O", 0.2097, 0.2783, 0.2688], ["La", 0.864, 0.4497, 0.0996], ["Ga", 0.2171, 0.341, 0.7553], ["O", 0.1883, 0.0457, 0.1156], ["O", 0.2857, 0.6784, 0.6337], ["O", 0.5027, 0.7616, 0.4152], ["O", 0.7636, 0.4082, 0.5904], ["Ga", 0.0858, 0.3514, 0.5771], ["La", 0.8641, 0.7994, 0.6489], ["O", 0.9945, 0.9806, 0.2705], ["O", 0.8166, 0.1377, 0.3918], ["O", 0.2201, 0.8811, 0.2999], ["La", 0.785, 0.9357, 0.3551], ["Ga", 0.7368, 0.2651, 0.6344], ["O", 0.2396, 0.3191, 0.5764], ["Ga", 0.7232, 0.5436, 0.66], ["La", 0.9265, 0.1301, 0.7878], ["O", 0.8441, 0.6185, 0.5994], ["O", 0.9638, 0.8627, 0.4798], ["O", 0.212, 0.9137, 0.576], ["Ga", 0.1485, 0.5972, 0.6567], ["O", 0.4684, 0.0314, 0.6288], ["O", 0.7335, 0.2416, 0.7937], ["O", 0.8997, 0.358, 0.9155], ["O", 0.0708, 0.0945, 0.4977], ["O", 0.0242, 0.4816, 0.2766], ["O", 0.7057, 0.9177, 0.7385], ["O", 0.0525, 0.1565, 0.9453], ["Ga", 0.5562, 0.9491, 0.7246], ["La", 0.2578, 0.8509, 0.0868], ["Ga", 0.1475, 0.5754, 0.2467], ["La", 0.2733, 0.1049, 0.6125], ["O", 0.5489, 0.0461, 0.8625], ["O", 0.1912, 0.3392, 0.914], ["O", 0.3877, 0.5059, 0.9308], ["O", 0.4362, 0.9415, 0.0671], ["O", 0.2729, 0.7145, 0.9003], ["O", 0.0704, 0.5041, 0.5605], ["O", 0.7685, 0.5236, 0.8121], ["O", 0.7007, 0.5766, 0.4072], ["O", 0.0081, 0.9636, 0.7056], ["Ga", 0.737, 0.3765, 0.8774], ["Ga", 0.6305, 0.6972, 0.4821], ["Ga", 0.7635, 0.7642, 0.102], ["La", 0.6076, 0.4409, 0.304], ["O", 0.8197, 0.0334, 0.9297], ["O", 0.991, 0.2129, 0.2194], ["O", 0.1156, 0.6888, 0.1363], ["O", 0.9117, 0.813, 0.1197], ["O", 0.1673, 0.6569, 0.3743], ["O", 0.4744, 0.8357, 0.8005], ["Ga", 0.0788, 0.3405, 0.2231], ["Ga", 0.0414, 0.3111, 0.9463], ["O", 0.7254, 0.821, 0.5], ["O", 0.0714, 0.2799, 0.7168], ["Ga", 0.0617, 0.9502, 0.5593], ["La", 0.6597, 0.139, 0.0225], ["La", 0.9739, 0.0271, 0.0803], ["La", 0.0412, 0.8026, 0.3037], ["O", 0.7886, 0.1094, 0.1566], ["O", 0.4685, 0.2501, 0.9896], ["O", 0.3208, 0.2232, 0.7708], ["O", 0.5946, 0.2297, 0.5963]]}, "structure_after_r2scan": {"lattice_angstrom": [[11.99, 0.679, -0.504], [0.679, 11.14, -0.2], [-0.504, -0.2, 12.174]], "sites_fractional": [["O", 0.0831, 0.4211, 0.1223], ["Ga", 0.5185, 0.3946, 0.0317], ["La", 0.1639, 0.0675, 0.3255], ["La", 0.5766, 0.7718, 0.2594], ["Ga", 0.4173, 0.5436, 0.2172], ["Ga", 0.0261, 0.7488, 0.9883], ["O", 0.1026, 0.8784, 0.9678], ["O", 0.2274, 0.4999, 0.7544], ["O", 0.4896, 0.2566, 0.3773], ["O", 0.0641, 0.7199, 0.6903], ["O", 0.8888, 0.7687, 0.8708], ["O", 0.6665, 0.3791, 0.9852], ["La", 0.2688, 0.1632, 0.9932], ["La", 0.4371, 0.6175, 0.7575], ["O", 0.0353, 0.5907, 0.9305], ["La", 0.519, 0.2527, 0.8049], ["Ga", 0.9192, 0.1756, 0.4962], ["La", 0.5252, 0.0592, 0.4572], ["Ga", 0.8813, 0.5957, 0.8989], ["Ga", 0.7834, 0.9056, 0.8891], ["O", 0.601, 0.978, 0.2735], ["O", 0.5514, 0.4747, 0.1653], ["O", 0.3275, 0.1087, 0.4448], ["O", 0.4194, 0.5209, 0.3677], ["O", 0.7936, 0.6299, 0.0218], ["Ga", 0.8178, 0.2164, 0.2586], ["La", 0.1722, 0.8507, 0.7888], ["O", 0.4027, 0.7059, 0.1995], ["O", 0.5631, 0.6563, 0.6108], ["La", 0.8612, 0.52, 0.4447], ["O", 0.7553, 0.3711, 0.2895], ["O", 0.7768, 0.766, 0.2367], ["La", 0.3292, 0.7241, 0.4349], ["O", 0.8387, 0.1605, 0.6123], ["O", 0.3096, 0.4657, 0.1391], ["La", 0.3131, 0.3457, 0.4151], ["O", 0.7038, 0.8884, 0.0107], ["Ga", 0.4289, 0.9323, 0.9015], ["La", 0.2477, 0.5466, 0.9511], ["O", 0.2854, 0.007, 0.8582], ["O", 0.9604, 0.3222, 0.4675], ["O", 0.5943, 0.4605, 0.7529], ["O", 0.1563, 0.2895, 0.3204], ["La", 0.7922, 0.4619, 0.1267], ["Ga", 0.2057, 0.3402, 0.7635], ["O", 0.1974, 0.0533, 0.133], ["O", 0.2945, 0.6327, 0.5979], ["O", 0.4959, 0.814, 0.4248], ["O", 0.7218, 0.4102, 0.5623], ["Ga", 0.0783, 0.3506, 0.5674], ["La", 0.8731, 0.8099, 0.6499], ["O", 0.9924, 0.9789, 0.2701], ["O", 0.8055, 0.1496, 0.3914], ["O", 0.2131, 0.8526, 0.306], ["La", 0.8018, 0.9444, 0.3465], ["Ga", 0.7112, 0.2658, 0.6342], ["O", 0.2316, 0.3086, 0.5778], ["Ga", 0.6875, 0.5468, 0.6598], ["La", 0.9372, 0.1537, 0.7914], ["O", 0.7812, 0.6464, 0.5874], ["O", 0.9668, 0.842, 0.4706], ["O", 0.2139, 0.8988, 0.5863], ["Ga", 0.1569, 0.5935, 0.6375], ["O", 0.4689, 0.0006, 0.6293], ["O", 0.7495, 0.2637, 0.787], ["O", 0.8909, 0.4133, 0.9498], ["O", 0.0589, 0.0877, 0.4975], ["O", 0.9409, 0.5114, 0.2758], ["O", 0.7137, 0.9037, 0.7482], ["O", 0.0513, 0.1891, 0.9651], ["Ga", 0.5619, 0.935, 0.7408], ["La", 0.2705, 0.848, 0.1026], ["Ga", 0.1736, 0.5362, 0.1851], ["La", 0.2837, 0.0893, 0.6261], ["O", 0.5343, 0.0428, 0.8661], ["O", 0.1782, 0.3525, 0.9188], ["O", 0.4334, 0.4627, 0.9118], ["O", 0.4307, 0.946, 0.0519], ["O", 0.306, 0.722, 0.8949], ["O", 0.0556, 0.5148, 0.5482], ["O", 0.7858, 0.5382, 0.7899], ["O", 0.6633, 0.6184, 0.386], ["O", 0.0059, 0.9706, 0.6943], ["Ga", 0.7278, 0.4122, 0.8569], ["Ga", 0.6334, 0.7341, 0.5044], ["Ga", 0.798, 0.7765, 0.0917], ["La", 0.5985, 0.4086, 0.3887], ["O", 0.8633, 0.0334, 0.9138], ["O", 0.94, 0.2558, 0.1892], ["O", 0.1482, 0.6815, 0.1084], ["O", 0.9422, 0.8174, 0.1005], ["O", 0.1803, 0.5898, 0.3272], ["O", 0.4872, 0.8178, 0.8033], ["Ga", 0.031, 0.3676, 0.2531], ["Ga", 0.0402, 0.3577, 0.9816], ["O", 0.7097, 0.8719, 0.4931], ["O", 0.0688, 0.2869, 0.7072], ["Ga", 0.0622, 0.9344, 0.5546], ["La", 0.5948, 0.0627, 0.0912], ["La", 0.9732, 0.0476, 0.0813], ["La", 0.0438, 0.7676, 0.2844], ["O", 0.7741, 0.0998, 0.1617], ["O", 0.4776, 0.2385, 0.0261], ["O", 0.3315, 0.2298, 0.7837], ["O", 0.5742, 0.2123, 0.6174]]}, "run_times": ["r²SCAN and HSE06 on the channel's crystal in our DFT code (4 atoms): 11 s on 16 vCPUs (Intel Xeon).", "melt, quench and vibrations of the glass with PET-MAD, 6 runs (105 atoms): 1,977 to 2,139 s each on 4 vCPUs (AMD EPYC).", "r²SCAN relaxation of the glass in our DFT code, 6 runs (105 atoms): 121 to 1,697 s each on 16 vCPUs (AMD EPYC).", "levels of the glass in our DFT code, once with HSE06 and twice with dielectric-dependent PBE0, 6 runs (105 atoms): 342 to 593 s each on 16 vCPUs (AMD EPYC, Intel Xeon).", "melt and quench of the insulator on the channel with PET-MAD, 10 runs (287 atoms): 751 to 4,426 s each on 16 vCPUs (AMD EPYC, Intel Xeon).", "r²SCAN relaxation of the stack in our DFT code, 10 runs (377 atoms): 345 to 1,064 s each on 16 vCPUs (AMD EPYC, Intel Xeon)."]}